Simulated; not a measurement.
{"formula": "Tl4V2O7", "space_group": "P-3m1", "property": "band gap under pressure", "method": {"name": "r²SCAN, from cells of slightly less and more volume with the shape and atoms relaxed, at 0 K", "program": "dft", "known_error": "In our tests of r²SCAN on nine mostly stiff crystals without moments, the gap's dE/d ln V was on average 1.0 eV from the measured one and its dE/dP 7 meV per GPa, though a soft crystal's error per GPa can be many times that."}, "notes": ["The slopes leave out spin–orbit coupling, which can change them.", "The remaining notes are on the crystal's structure and ground state.", "In our tests on thirteen oxides of pentavalent V, the gap in r²SCAN was from 13% narrower than the measured one to 30% wider, and more often wider.", "With spin–orbit coupling a gap in r²SCAN is usually too narrow, so it needn't be nearer the real one than the gap without."], "values": {"gap_slope_with_pressure_meV_per_GPa": -71.0, "gap_slope_with_log_volume_eV": 2.6, "least_direct_gap_slope_with_log_volume_eV": 2.6, "hydrostatic_bulk_modulus_GPa": 36.6}, "structure": {"cell": {"a": 5.955, "c": 7.734}, "sites": [["Tl", "2d", "1/3", "2/3", 0.0873], ["Tl", "2d", "1/3", "2/3", 0.5778], ["V", "2c", 0, 0, 0.2327], ["O", "1a", 0, 0, 0], ["O", "6i", 0.1556, 0.8444, 0.3014]], "relaxed_in": "r²SCAN", "starting_structure": "a measured one from the Crystallography Open Database"}, "ground_state": {"method": "r²SCAN", "program": "dft", "energy_above_hull_meV_per_atom": 0, "band_gap_eV": 2.66, "band_gap_with_spin_orbit_eV": 2.48, "magnetic_order": "none"}, "notes_on_the_results": {"notes": ["With 2% less and more volume (steps of 0.02 in ln V), and the shape and atoms relaxed, the pressure changes by +0.77 and −0.69 GPa, which is a bulk modulus of 36.6 GPa. Each 1% of volume changes a by 0.30% and c by 0.39%.", "The r²SCAN gap changes by −54 meV when squeezed and by +50 meV when stretched, so dE/d ln V is 2.60 eV and dE/dP is −71.0 meV per GPa.", "The least direct gap changes by −54 meV when squeezed and by +50 meV when stretched, so its dE/d ln V is 2.60 eV and its dE/dP is −70.9 meV per GPa."]}, "run_times": {"this_property": ["r²SCAN relaxation in a fixed cell, 5 runs (13 atoms, 240 k-points): from 7 s (1 step) to 17 s (5 steps) on 16 vCPUs (AMD EPYC), summing to 54 s.", "r²SCAN single point with band energies, 3 runs (13 atoms, bands at 36 k-points): from 10 s (48 k-points) to 11 s (36 k-points) on 4 vCPUs (AMD EPYC), summing to 31 s.", "Together these used 16 vCPU-minutes."]}}